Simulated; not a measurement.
{"formula": "Ca3AgIn3Sn2", "space_group": "P-62m", "property": "relaxed structure and formation energy", "method": {"name": "r²SCAN", "program": "dft", "known_error": "On alloys and other crystals with few anions or none in our tests, it missed measured formation enthalpies by 0.05 eV per atom and volumes by 1.5% on average. Its competing phases and elements may have used any of our builds. Put on one zero, their energies agreed within 0.13 meV per atom in nine of ten, but about one magnetic run in fifty ended in another state."}, "notes": ["A learned potential took the relaxation's first steps, and DFT finished it. No distortion of lower symmetry was looked for, except any that an order of spins or orbitals brings, so the crystal may be unstable against one.", "The values with spin–orbit coupling rest on a further run, with no atom moved. All the others leave it out.", "The hull is built from a list of measured and predicted phases of these elements, in the same method. Most of those were relaxed by a learned potential and then loosely by DFT, which in a few left the potential's cell as it was.", "In our tests the cohesive energies of 22 transition metals missed by 0.4 eV per atom on average, and a compound carries its elements' errors in proportion.", "The states at the Fermi level are averaged over about 0.1 eV.", "The formation energy is relative to fcc Ca, fcc Ag, tetragonal In and grey Sn.", "Our list of phases has no other structure of this formula, so none was compared.", "r²SCAN puts grey tin, the reference for Sn, about 0.1 eV per atom too far below white tin, the metal (against the real difference in Mehl et al., arXiv:2010.07168). So a metal's formation energy can be about 0.1 eV too high for each Sn atom, as our fit to measured intermetallics also finds, with a wide scatter. That changes its energy above the hull only where elemental Sn is a competing phase."], "values": {"formation_energy_eV_per_atom": -0.574, "energy_above_hull_meV_per_atom": 2, "cohesive_energy_eV_per_atom": 3.11, "band_gap_eV": 0.0, "states_at_fermi_level_per_eV_per_atom": 0.21, "unenhanced_sommerfeld_coefficient_mJ_per_K2_per_mol_of_atoms": 0.51, "density_g_per_cm3": 5.7, "volume_Å3_per_atom": 26.2, "magnetic_order": "none", "formation_energy_with_spin_orbit_eV_per_atom": -0.577, "band_gap_with_spin_orbit_eV": 0.0, "states_at_fermi_level_with_spin_orbit_per_eV_per_atom": 0.21, "dimensions_of_bonding": 3, "is_polar": false, "nearest_neighbours_Å": {"Ag–In": 2.95, "In–Sn": 2.99, "Ca–Ag": 3.17}, "neighbours": {"Ca": "1 Ag at 3.17 Å, 4 Sn at 3.27 Å, 6 In (2 at 3.54 and 4 at 3.60 Å) and 4 Ca at 4.00 Å", "Ag": "6 In at 2.95 Å and 3 Ca at 3.17 Å", "In": "2 Ag at 2.95 Å, 2 Sn at 2.99 Å, 2 In at 3.17 Å and 6 Ca (2 at 3.54 and 4 at 3.60 Å)", "Sn": "3 In at 2.99 Å and 6 Ca at 3.27 Å"}, "lowest_mixture_of_other_formulas": [{"formula": "CaIn2", "space_group": "P6_3/mmc", "share_of_atoms": 0.5, "formation_energy_eV_per_atom": -0.594, "structure_is_from": "the Materials Project"}, {"formula": "CaAgSn", "space_group": "P-6m2", "share_of_atoms": 0.333, "formation_energy_eV_per_atom": -0.564, "structure_is_by_analogy": true}, {"formula": "CaSn2", "space_group": "R-3m", "share_of_atoms": 0.167, "formation_energy_eV_per_atom": -0.548, "structure_is_by_analogy": true}], "energy_above_that_mixture_meV_per_atom": 2}, "structure": {"cell": {"a": 7.67, "c": 4.628}, "sites": [["Ca", "3f", 0.4132, 0, 0], ["Ag", "1a", 0, 0, 0], ["In", "3g", 0.7617, 0, 0.5], ["Sn", "2d", "1/3", "2/3", 0.5]], "relaxed_in": "r²SCAN", "before_relaxation": {"source": "a guess, made by putting other elements into a known structure and scaling its cell", "space_group": "P-62m", "cell": {"a": 7.626, "c": 4.833}, "sites": [["Ca", "3f", 0.4285, 0, 0], ["Ag", "1a", 0, 0, 0], ["In", "3g", 0.7614, 0, 0.5], ["Sn", "2d", "1/3", "2/3", 0.5]]}}, "notes_on_the_results": {"notes": ["No moments survive from a start with parallel spins.", "Its electrons could fill whole bands, but these overlap the next by at least 1.44 eV."]}, "run_times": {"relaxation_and_ground_state": ["The learned potential PET-MAD, first guess at the structure, which DFT may not use (9 atoms): 12 s on 4 vCPUs (AMD EPYC).", "r²SCAN single point, 4 runs (9 atoms): from 10 s (200 k-points, light settings) to 22 s (539 k-points) on 4 vCPUs (AMD EPYC), summing to 66 s.", "r²SCAN relaxation (9 atoms, 200 k-points, 4 steps): 27 s on 4 vCPUs (AMD EPYC).", "r²SCAN relaxation (9 atoms, 539 k-points, 4 steps): 13 s on 16 vCPUs (AMD EPYC).", "r²SCAN single point with band energies (9 atoms, 225 k-points, bands at 108 k-points): 15 s on 16 vCPUs (AMD EPYC).", "r²SCAN single point with density of states (9 atoms, 112 k-points, 896-point k-mesh for the density of states): 24 s on 4 vCPUs (AMD EPYC).", "r²SCAN+SOC single point with density of states (9 atoms, 112 k-points, 896-point k-mesh for the density of states): 37 s on 16 vCPUs (AMD EPYC).", "Together these used 26 vCPU-minutes."]}}